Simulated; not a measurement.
{"formula": "Sr2PdPt4Ge3", "space_group": "P-4m2", "property": "Bader charges", "method": {"name": "r²SCAN, with Bader's analysis of the density", "program": "our DFT code", "known_error": "In our tests on over 100 crystals, our DFT code's and VASP's mean charges of an element differed by 0.01 e in the median, and by about 0.3 e at most, in perchlorates, where our DFT code's match a calculation with all the electrons."}, "notes": ["Sites are numbered by element in the order of the structure's list, and are given only where an element's atoms differ by 0.05 e or more.", "A Bader charge is not an oxidation state: in a salt it's usually smaller, and in an alloy it also counts how the atoms share the space.", "Our own script averages the atoms' charges, and gives any maximum of the density on a bond between two like atoms of a non-metal or metalloid to those atoms.", "Electrons between the atoms, as in an electride, count as an atom's unless the density has a maximum there.", "The values leave out spin–orbit coupling."], "values": {"mean_charges_e": {"Sr": 1.44, "Pd": -0.24, "Pt": -0.92, "Ge": 0.35}, "charges_of_unlike_sites_e": {"Pt1": -0.84, "Pt2": -0.82, "Pt3": -1.01, "Ge1": 0.23, "Ge2": 0.41}, "mean_basin_volumes_Å3": {"Sr": 17.4, "Pd": 18.7, "Pt": 23.7, "Ge": 16.2}}, "structure": {"cell": {"a": 4.351, "c": 10.413}, "sites": [["Sr", "2g", 0, 0.5, 0.2437], ["Pd", "1a", 0, 0, 0], ["Pt", "1c", 0.5, 0.5, 0.5], ["Pt", "1d", 0, 0, 0.5], ["Pt", "2g", 0, 0.5, 0.8574], ["Ge", "1b", 0.5, 0.5, 0], ["Ge", "2g", 0, 0.5, 0.6241]], "relaxed_in": "r²SCAN", "starting_structure": "a calculated one from the Alexandria database"}, "ground_state": {"method": "r²SCAN", "program": "our DFT code", "energy_above_hull_meV_per_atom": 53, "magnetic_order": "none"}, "run_times": {"this_property": ["Our DFT code, r²SCAN single point with Bader charges (10 atoms, 432 k-points): 41 s on 4 vCPUs (AMD EPYC)."]}}